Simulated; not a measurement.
{"formula": "Ba2Ge2Te5", "space_group": "Pna2_1", "property": "spontaneous polarisation and its reversal", "method": {"name": "r²SCAN+rVV10, by the Berry phase along a path from a relaxed non-polar structure, at 0 K", "program": "The DFT code, with our own scripts for that structure, the path, the branch and the barrier", "known_error": "In our tests on 22 ferroelectric phases, the polarisation at 0 K was typically 28% from the one measured at finite temperature and usually too high, by half or more in all five with barriers under 5 meV per atom. At worst it was 6.6 times the measured one in SrBi₂Ta₂O₉ and 3.5 times in Sn₂P₂S₆, or 1.9 and 2.3 times other published values, which we took up only after seeing those misses. No measurement tests the barrier or the field."}, "notes": ["The polarisation by this route is the change from the reference, a non-polar structure halfway to the reversed crystal, on the one branch that the Berry phase follows over 11 points of a path from there to the crystal, which are interpolated and not relaxed. It is the charge that this route carries, and one that moves other atoms, or turns whole molecules, can give another size or the opposite sign.", "The reference was relaxed with its symmetry held, and is given with its own axes, origin and order of sites.", "Of six far references that were found, DFT was given only the two that a learned potential, PET-OMat, chose after relaxing each itself. No value here is the potential's.", "References were sought only in the crystal's primitive cell. An antipolar order that needs a larger cell wasn't tried, and could lie far lower, even below the crystal.", "The values leave out spin–orbit coupling.", "The remaining notes are on the crystal's structure and ground state.", "Without spin–orbit coupling, a narrow gap in r²SCAN+rVV10 of a compound of Sb, Te, Hg or Tl can be too wide as well as too narrow."], "caution": "Some of these results are doubtful; see the notes after them.", "structure": {"cell": {"a": 13.426, "b": 9.211, "c": 9.993}, "sites": [["Ba", "4a", 0.1658, 0.1044, 0], ["Ba", "4a", 0.181, 0.0613, 0.4829], ["Ge", "4a", 0.0223, 0.3213, 0.6901], ["Ge", "4a", 0.0634, 0.5246, 0.3563], ["Te", "4a", 0.0044, 0.9545, 0.2382], ["Te", "4a", 0.0551, 0.6774, 0.9483], ["Te", "4a", 0.0811, 0.7013, 0.5549], ["Te", "4a", 0.2116, 0.3766, 0.2624], ["Te", "4a", 0.2151, 0.3441, 0.7178]], "relaxed_in": "r²SCAN+rVV10", "starting_structure": "a calculated one from the Materials Project"}, "values": {"spontaneous_polarisation_μC_per_cm2": null, "switching_barrier_upper_bound_meV_per_atom": 125, "polar_well_depth_upper_bound_meV_per_atom": 11.5, "ideal_switching_field_upper_bound_MV_per_cm": null, "polarisation_by_this_route_μC_per_cm2": 11.4, "its_components_along_the_axes_μC_per_cm2": {"c": 11.4}, "quanta_between_branches_μC_per_cm2": {"c": 13.0}, "shifts_along_the_polarisation_Å": {"Ba1": 0.02, "Ba2": -0.08, "Ge1": -0.54, "Ge2": 1.12, "Te1": -0.06, "Te2": -0.14, "Te3": 0.29, "Te4": 0.18, "Te5": -0.26}, "reference_band_gap_eV": 0.67, "reference_energy_above_the_crystal_meV_per_atom": 11.5, "reference_structure": {"space_group": "Pnma", "cell": {"a": 13.233, "b": 9.849, "c": 9.393}, "sites": [["Ba", "8d", 0.1807, 0.0034, 0.0778], ["Ge", "4c", 0.0257, 0.25, 0.4151], ["Ge", "4c", 0.4801, 0.25, 0.8255], ["Te", "4c", 0.0067, 0.25, 0.9546], ["Te", "4c", 0.2148, 0.25, 0.3528], ["Te", "4c", 0.2835, 0.25, 0.843], ["Te", "8d", 0.0528, 0.5316, 0.6975]]}}, "ground_state": {"method": "r²SCAN+rVV10", "program": "dft", "energy_above_hull_meV_per_atom": 0, "magnetic_order": "none"}, "notes_on_the_results": {"notes": ["The polarisation is given as this route's and not as the crystal's, since the route carries so little charge for its barrier that a field is unlikely to drive it.", "The shifts of the crystal's sites run from the reference to the crystal, and are measured from the mean of the Te atoms. The largest shift in any direction is 1.59 Å, of Ge.", "The path has a hump, 42% of the way from the crystal to the reference. It may be far smaller or absent on a better path, and another route could be easier. Without the hump, the barrier would be the reference's own height.", "No switching field is given, since the polarisation, as interpolated over 8 even steps, grows only slowly along part of the path, or falls there.", "The path has a gap at every point that was calculated.", "The search went on to far references, which take a large shear, or a shift of over 1.2 Å for some atom or 0.56 Å as a root mean square. Their paths' values are printed only for comparison, since a real crystal may well not switch by so long a route.", "A far one, in space group Pnma, lies 44.4 meV per atom above the crystal. Its unrelaxed path's barrier is 78.7 meV per atom, and it carries 11.4 μC/cm².", "A far one, in space group Pnna, lies 181 meV per atom above the crystal. It gives no polarisation, since it has no gap, or one under 0.15 eV, in r²SCAN+rVV10 (whose gaps are usually too narrow)."]}, "run_times": {"this_property": ["r²SCAN+rVV10 relaxation, 8 runs (36 atoms): from 29 s (8 k-points, 8 steps) to 2.8 min (36 k-points, 8 steps) on 16 vCPUs (Intel Xeon), summing to 9.7 min.", "r²SCAN+rVV10 single point (36 atoms, 36 k-points): 30 s on 16 vCPUs (Intel Xeon).", "r²SCAN+rVV10 single point with band energies, 7 runs (36 atoms, 24 k-points): from 27 s (bands at 10 k-points) to 58 s (bands at 16 k-points) on 16 vCPUs, summing to 5.2 min.", "r²SCAN+rVV10 single point with Berry-phase polarisation, 23 runs (36 atoms, 18 k-points): 12 to 44 s each on 16 vCPUs, summing to 9.6 min.", "The learned potential PET-OMat, screening of polarisation-switching paths (36 atoms, 6 paths): 43 s on 4 vCPUs (Intel Xeon).", "Together these used 6.7 vCPU-hours."]}}